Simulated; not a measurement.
{"formula": "AgGaP2S6", "space_group": "C2", "property": "Seebeck coefficient against doping and temperature", "of": {"carriers": "holes"}, "method": {"name": "Boltzmann equation at a constant relaxation time, on HSE06's bands with spin–orbit coupling, as our own script fitted them to its levels and r²SCAN's", "program": "The DFT code and BoltzTraP2 26.3.1", "known_error": "In our only tests with gaps over 1 eV in r²SCAN, on three oxides and TiCoSb, whose gaps reach 2.2 eV, it fell short of all 14 measured coefficients, typically by a third."}, "notes": ["BoltzTraP2 interpolated the bands from 243 k-points that symmetry leaves distinct, and misses further points near the edges by about 2 meV.", "Each mass is that of one parabolic band with as many holes and the same conductivity or Seebeck coefficient.", "The values without an axis are for grains of all orientations side by side. In so low a symmetry the axes are the conductivity's principal ones, which are found anew at each doping and temperature.", "While one sign of carrier conducts, the coefficient depends on how the relaxation time changes with energy, and not on its length. The second set of values has scattering in proportion to the density of states, which in doped crystals missed measurements by more, nearly always falling short, and sometimes had the wrong sign.", "The highest power factor is sought among the dopings of 10¹⁷ to 10²¹ per cm³ that give the coefficient the carriers' own sign, and leave the Fermi level within 0.5 eV of the gap.", "Doping only moves the Fermi level in the static crystal's bands, which is crude at 10²¹ per cm³. Phonon drag and polarons are left out, and whether the crystal can be so doped or so heated isn't calculated.", "The remaining notes are on the crystal's structure and ground state.", "r²SCAN+rVV10 puts Cu's and Ag's filled d levels too high, so such a compound's gap is typically 0.6 to 1.1 eV too narrow, and can close."], "structure": {"cell": {"a": 6.043, "b": 10.476, "c": 6.781, "beta": 106.72}, "sites": [["Ag", "2a", 0, 0, 0], ["Ga", "2a", 0, 0.6658, 0], ["P", "4c", 0.0554, 0.3333, 0.1706], ["S", "4c", 0.2174, 0.5035, 0.2537], ["S", "4c", 0.2316, 0.6796, 0.7493], ["S", "4c", 0.2431, 0.3163, 0.7492]], "relaxed_in": "r²SCAN+rVV10", "starting_structure": "a calculated one, made by putting other elements into a structure from the Materials Project or the Crystallography Open Database and relaxing it with the learned potential PET-OMat"}, "values": {"net_doping_per_cm3": [1e+18, 1e+19, 1e+20, 1e+21], "seebeck_coefficient_microvolt_per_K": {"300 K": [565, 370, 196, 79], "600 K": [688, 490, 297, 126], "900 K": [744, 546, 349, 163]}, "seebeck_coefficient_with_scattering_by_density_of_states_microvolt_per_K": {"300 K": [463, 269, 103, 10], "600 K": [587, 390, 200, 52], "900 K": [659, 461, 266, 93]}, "seebeck_coefficient_by_axis_microvolt_per_K": {"best conducting": {"300 K": [558, 363, 187, 61], "600 K": [670, 472, 278, 106], "900 K": [724, 526, 329, 143]}, "second": {"300 K": [568, 374, 201, 106], "600 K": [708, 510, 318, 150], "900 K": [767, 569, 372, 183]}, "third": {"300 K": [607, 414, 255, 79], "600 K": [724, 526, 327, 130], "900 K": [763, 564, 367, 178]}}, "conductivity_over_relaxation_time_1e18_per_ohm_m_s": {"300 K": [0.028, 0.28, 2.6, 19], "600 K": [0.02, 0.2, 1.9, 15], "900 K": [0.015, 0.15, 1.4, 12]}, "conductivity_over_relaxation_time_by_axis_1e18_per_ohm_m_s": {"best conducting": {"300 K": [0.054, 0.53, 4.9, 30], "600 K": [0.034, 0.34, 3.3, 23], "900 K": [0.023, 0.23, 2.2, 17]}, "second": {"300 K": [0.025, 0.25, 2.3, 20], "600 K": [0.019, 0.19, 1.9, 17], "900 K": [0.016, 0.16, 1.5, 14]}, "third": {"300 K": [0.0058, 0.058, 0.57, 6.3], "600 K": [0.0063, 0.063, 0.62, 5.1], "900 K": [0.0052, 0.052, 0.51, 4.3]}}, "fermi_level_below_the_valence_band_top_eV": {"300 K": [-0.1, -0.04, 0.03, 0.15], "600 K": [-0.28, -0.16, -0.03, 0.12], "900 K": [-0.49, -0.31, -0.13, 0.08]}, "conductivity_mass_in_electron_masses": {"300 K": [1.0, 1.0, 1.1, 1.5], "600 K": [1.4, 1.4, 1.5, 1.9], "900 K": [1.9, 1.9, 2.0, 2.4]}, "seebeck_mass_in_electron_masses": {"300 K": [1.7, 1.8, 2.0, 2.8], "600 K": [2.2, 2.3, 2.3, 2.4], "900 K": [2.3, 2.3, 2.3, 2.3]}, "highest_power_factor_over_relaxation_time_1e10_W_per_m_K2_s": {"300 K": 13, "600 K": 26, "900 K": 32}, "doping_at_that_power_factor_per_cm3": {"300 K": 6e+20, "600 K": 6e+20, "900 K": 8e+20}, "seebeck_coefficient_at_that_power_factor_microvolt_per_K": {"300 K": 103, "600 K": 166, "900 K": 181}, "gap_of_these_bands_eV": 1.99}, "ground_state": {"method": "r²SCAN+rVV10", "program": "dft", "energy_above_hull_meV_per_atom": 18, "magnetic_order": "none"}, "notes_on_the_results": {"notes": ["The bands are r²SCAN's, corrected by a fit to HSE06's own levels at 48 k-points. Near the edges the fit misses a point that is left out of it by about 2 meV, on average.", "The bands have a gap of 1.99 eV, against a gap of 1.32 eV in r²SCAN with spin–orbit coupling.", "Within 0.3 eV of their top, the valence bands have maxima at the zone-boundary point k = (0, 1, 0) (one valley). Here k is in the reciprocal axes of the conventional cell. Valleys with a barrier of under 15 meV between them count as one.", "The remaining notes are on the crystal's structure and ground state.", "The crystal lies 18 meV per atom above another structure of this formula, one built by analogy with a form of AgGaP₂Se₆, in space group Pbca."]}, "run_times": {"this_property": ["r²SCAN single point, 2 runs (10 atoms): 10 s (48 k-points) and 17 s (180 k-points) on 4 vCPUs (AMD EPYC).", "r²SCAN single point with band energies (10 atoms, 48 k-points, bands at 118 k-points): 10 s on 16 vCPUs (AMD EPYC).", "r²SCAN single point with band energies (10 atoms, 48 k-points, bands at 20 k-points): 11 s on 4 vCPUs (AMD EPYC).", "r²SCAN+SOC single point with band energies, 4 runs (10 atoms, 48 k-points): from 11 s (bands at 10 k-points) to 53 s (bands at 149 k-points) on 16 vCPUs, summing to 1.7 min.", "Gaussian-process model of a hybrid's correction to the bands, 3 runs: 2 s each on 4 vCPUs (Intel Xeon), summing to 6 s.", "HSE06+SOC single point with band energies, 2 runs (10 atoms, 3×3×3 k-mesh, light settings): 1.9 min (bands at 21 k-points) and 2.0 min (bands at 17 k-points) on 16 vCPUs.", "BoltzTraP2, band interpolation and Boltzmann transport (10 atoms, 8 bands, 243 irreducible k-points): 7 s on 4 vCPUs (Intel Xeon).", "BoltzTraP2, band interpolation and search for valleys (10 atoms, 8 bands, 243 irreducible k-points): 3 s on 4 vCPUs (Intel Xeon).", "Together these used 96 vCPU-minutes."]}}